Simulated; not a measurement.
{"formula": "Ca3YMg4", "space_group": "P4/mmm", "property": "orbital make-up of the electronic states", "method": {"name": "r²SCAN, with Löwdin's projections of the states", "program": "our DFT code", "known_error": "In our tests on 61 crystals, our DFT code and VASP agreed within 0.05 eV on a centre and 1 point on a share nine times in ten, but another choice of orbitals often changes a share by 10 to 60% of itself, and typically moves a centre by 0.1 eV, or by 0.3 for an early metal's d and 0.7 for a metal's p."}, "notes": ["Our DFT code projects the states on free atoms' orbitals, made orthogonal by Löwdin's method, and our own script averages over energy, so counts and shares are approximate.", "A shell's centre is the mean energy of the middle 80% of its filled states, over all its element's atoms, and its marks are the means around their 10% and 90% points. Its count includes its share of the bonds, so a formally empty shell has one too.", "Energies are from the Fermi level, and states are counted down to −17 eV. A shell may have gaps between its marks, so its centre is a mean and needn't be a level. Weight in a distant band can pull a mark far out, and the centre too.", "Densities of states are of both spins, and are converged to about 5%, except beside narrow peaks and in dips. Those at the Fermi level are averaged over about 0.1 eV, so beside a steep edge they take in its tail.", "The empty d shell of Ca is projected on for the shares, and not for the counts.", "The d shells of Ca and Y are wide enough to take in part of the neighbours' states, so their weight in the filled states and at the Fermi level can be too high."], "caution": "Some of these results are doubtful; see the notes after them.", "structure": {"cell": {"a": 3.917, "c": 15.825}, "sites": [["Ca", "1a", 0, 0, 0], ["Ca", "2g", 0, 0, 0.2561], ["Y", "1b", 0, 0, 0.5], ["Mg", "2h", 0.5, 0.5, 0.1267], ["Mg", "2h", 0.5, 0.5, 0.3846]], "relaxed_in": "r²SCAN", "starting_structure": "a calculated one from the Alexandria database"}, "values": {"filled_shells": {"Y 4d": {"electrons_per_atom": 2.6, "centre_eV": -1.06, "lower_mark_eV": -2.6, "upper_mark_eV": -0.2}}, "states_at_the_fermi_level_per_eV_per_atom": 0.73, "mean_states_per_eV_per_atom_in_ranges_from_the_fermi_level": {"−1.5 to 0 eV": 0.66, "−0.3 to 0 eV": 0.8, "0 to 0.3 eV": 0.78, "0 to 1.5 eV": 0.67}, "shares_at_the_fermi_level_percent": {"Ca 3d": 40, "Y 4d": 18, "the rest": 42}, "states_at_the_fermi_level_per_eV_per_atom_of_its_element": {"Ca 3d": 0.79, "Y 4d": 1.06}}, "ground_state": {"method": "r²SCAN", "program": "our DFT code", "energy_above_hull_meV_per_atom": 16, "magnetic_order": "ferromagnetic", "kind_of_order_is_decided_in_this_method": false}, "notes_on_the_results": {"notes": ["Within 1.5 eV of the Fermi level the density of states, per eV and atom and averaged over about 0.1 eV, is highest (1.01) at −0.30 eV. Within 1.5 eV of the Fermi level it is lowest (0.38) at the lower end of that range.", "The rest of the states lies in shells that aren't named, such as most elements' outer s, or in no orbital, as between the atoms. At the Fermi level it is so large that the named shells are a poor description. Most metals' empty p shells aren't projected on, so their neighbours' counts and shares take in part of that weight.", "The remaining notes are on the crystal's structure and ground state.", "The magnetic order is undecided, since the lowest states are too close to rank with confidence. DFT often gives a metal weak moments that the real one lacks, so this one's may not be real."]}, "run_times": {"this_property": ["Our DFT code, r²SCAN single point with density of states, 4 runs (8 atoms, 1,445-point k-mesh for the density of states, spin-polarised): from 24 s (243 k-points) to 58 s (784 k-points) on 16 vCPUs (AMD EPYC), summing to 2.6 min.", "Of these, the runs added for the analysis of the shells (methods run: r²SCAN) used 22 vCPU-minutes.", "Of these, the runs added for the analysis of the Fermi level (methods run: r²SCAN) used 20 vCPU-minutes.", "A calculation may also rest on runs that weren't added for it."]}}